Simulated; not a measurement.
{"formula": "InAlSeS2", "space_group": "Cmc2_1", "property": "large polarons", "method": {"name": "r²SCAN+rVV10, by Fröhlich's model and Feynman's solution of it, from the band masses, the Born charges and the vibrations at Γ, with the response to a field in r²SCAN", "program": "dft", "known_error": "In our tests on six simple semiconductors and halides, the electrons' coupling lay within 20% of the value that follows from measurements in five (listed by Devreese, arXiv:cond-mat/0004497) and was half of it in CuCl (whose measured phonon we took from memory), and holes, edges of d or f bands and compounds of Pb, Bi or Po weren't tested."}, "notes": ["Spin–orbit coupling is left out. Where an edge is made of the levels of In or Se, other than s levels, it can change that carrier's mass severalfold, and the other values change with the mass.", "Masses are in electron masses, at the polar phonons' energy from each band edge, and α is the Fröhlich coupling. The model leaves out short-range forces, which can trap a carrier whatever its α.", "Here k is in the reciprocal vectors of the cell that is given.", "The remaining notes are on the crystal's structure and ground state.", "The gap in r²SCAN+rVV10 is typically 20 to 30% too narrow, by our tests."], "values": {"electron_frohlich_coupling": 0.791, "electron_polaron_binding_meV": 28, "electron_polaron_mass_m_e": 0.34, "hole_frohlich_coupling": 1.41, "hole_polaron_binding_meV": 50, "hole_polaron_mass_m_e": 1.1, "mean_longitudinal_polar_phonon_meV": 35}, "structure": {"cell": {"a": 3.845, "b": 19.583, "c": 6.201}, "sites": [["In", "4a", 0, 0.1683, 0], ["Al", "4a", 0, 0.3818, 0.0573], ["Se", "4a", 0, 0.0615, 0.7065], ["S", "4a", 0, 0.2799, 0.2392], ["S", "4a", 0, 0.3895, 0.7003]], "relaxed_in": "r²SCAN+rVV10", "starting_structure": "a calculated one, made by putting other elements into a structure from the Materials Project or the Crystallography Open Database and relaxing it with the learned potential PET-OMat"}, "ground_state": {"method": "r²SCAN+rVV10", "program": "dft", "energy_above_hull_meV_per_atom": 29, "magnetic_order": "none"}, "notes_on_the_results": {"notes": ["ε∞ is 5.88 and ε₀ is 10.4, and 1/ε∞ − 1/ε₀, as a mean over directions, is 0.0720. The longitudinal polar modes that screen most lie between 18 and 62 meV. One mean stands for them only roughly.", "Electrons, at Γ: the conductivity mass is 0.29, and α uses ⟨√m⟩² = 0.29. Summed over the polar modes, α is 0.79, and with a mean phonon of 35 meV the length √(ħ/2mω) is 19.4 Å. The polaron is bound by 27.8 meV, and its mass is 0.34.", "Holes, at a point near k = (0.33, 1, 0): the conductivity mass is 0.82, and α uses ⟨√m⟩² = 0.91. Summed over the polar modes, α is 1.41, and with a mean phonon of 35 meV the length √(ħ/2mω) is 10.9 Å. The polaron is bound by 50.3 meV, and its mass is 1.1. With the band's anisotropy, the coupling is taken to add to the polaron's mass as α = 1.58 would in a round band. By direction and band, the masses run from about 0.43 to 1.7 or more, so one mass stands for them only roughly."]}, "run_times": {"this_property": ["r²SCAN+rVV10 finite-difference Γ-point phonons with their ground state (10 atoms, 60 k-points): 47 s on 16 vCPUs (AMD EPYC).", "r²SCAN DFPT permittivity and Born charges with their ground state (10 atoms, 60 k-points, further k-points of its own for the field's response): 23 s on 16 vCPUs (AMD EPYC).", "r²SCAN+rVV10 single point with band energies, 3 runs (10 atoms, 40 k-points): from 10 s (bands at 1 k-point) to 39 s (bands at 56 k-points) on 4 vCPUs (Intel Xeon), summing to 62 s.", "r²SCAN+rVV10 single point with band energies (10 atoms, 40 k-points, bands at 99 k-points): 17 s on 16 vCPUs (AMD EPYC).", "Together these used 27 vCPU-minutes."]}}